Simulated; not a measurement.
{"formula": "BaTh2S5", "space_group": "P2_1/c", "property": "refractive index and optical absorption", "method": {"name": "r²SCAN+rVV10 by independent particles, moved to HSE06's gap, without excitons, local fields, phonons or spin–orbit coupling", "program": "dft", "known_error": "In our tests on 54 crystals with direct gaps over 1.2 eV, it missed the refractive index measured below the gap by 3% on average, while Abbe numbers were about a quarter too high, and absorption near the edge was often only half the measured."}, "notes": ["The onsets share the error of HSE06's gap. In our tests on 150 semiconductors to which it gave 1 to 4 eV, HSE06 missed the measured gap by 0.3 eV on average, and was up to about 1 eV too narrow in ionic ones.", "The remaining notes are on the crystal's structure and ground state.", "The gap in r²SCAN+rVV10 is typically 20 to 30% too narrow, by our tests."], "caution": "Some of these results are doubtful; see the notes after them.", "structure": {"cell": {"a": 8.628, "b": 7.648, "c": 12.095, "beta": 90.34}, "sites": [["Ba", "4e", 0.0093, 0.0509, 0.3319], ["Th", "4e", 0.252, 0.5695, 0.491], ["Th", "4e", 0.4983, 0.5213, 0.1784], ["S", "4e", 0.0374, 0.1764, 0.0778], ["S", "4e", 0.2725, 0.6913, 0.7165], ["S", "4e", 0.2831, 0.1658, 0.812], ["S", "4e", 0.2882, 0.5474, 0.9981], ["S", "4e", 0.4593, 0.1608, 0.1003]], "relaxed_in": "r²SCAN+rVV10", "starting_structure": "a calculated one from the Materials Project"}, "values": {"refractive_index_at_long_wavelengths": 2.58, "electronic_permittivity": 6.66, "refractive_index_at_589_nm": 2.74, "refractive_index_at_589_nm_by_polarisation": {"at 14° from a": 2.73, "along b": 2.74, "at 14° from c": 2.76}, "birefringence_at_long_wavelengths": 0.019, "birefringence_at_589_nm": 0.033, "abbe_number": null, "onset_of_direct_absorption_at_1_per_μm_eV": 3.19, "onset_above_band_gap_eV": 0.6, "onset_of_direct_absorption_at_10_per_μm_eV": 3.59, "direct_absorption_at_589_nm_per_μm": 0, "efficiency_of_an_ideal_solar_cell_0.5_μm_thick_by_direct_absorption_percent": 3.4}, "ground_state": {"method": "r²SCAN+rVV10", "program": "dft", "energy_above_hull_meV_per_atom": 0, "magnetic_order": "none"}, "notes_on_the_results": {"notes": ["Every transition is moved up by 0.52 eV, which makes the least direct gap 2.58 eV, as in HSE06. That is also its band gap.", "The transition across r²SCAN+rVV10's least direct gap, at Γ, is weak: its Kane energy 2|p|²/m is 0.03 eV, as a mean over polarisations. The first transition at that point whose mean Kane energy is 1 eV or more lies 1.26 eV higher.", "Direct absorption that is under 1 per μm, but can still matter in a thick piece, begins at the least direct gap of 2.58 eV.", "Some polarisation reaches 1 per μm at 3.08 eV, and at 3.35 eV all of them do, a spread of 0.27 eV. The first polarisation lies along b and the last along a, 90° apart.", "Up to 10 eV, the mean ε₂, smoothed, has peaks of 9.6 at 5.0 eV and 9.0 at 7.5 eV.", "The mean index rises by 0.1413 from 656 to 486 nm, for an Abbe number of 12.3, which doesn't count, since the crystal absorbs at or near those wavelengths.", "Sunlight (AM1.5G) offers 5.3 mA/cm² above the band gap of 2.58 eV, of which a film 500 nm thick on a mirror, with no reflection at its front, absorbs 1.7. With only the radiative loss of a perfect absorber with that gap, a film's efficiency would be 3.4%.", "Spin–orbit coupling, which is left out, narrows the least direct gap by 0.06 eV, and may move the onsets by as much."]}, "run_times": {"this_property": ["HSE06 single point with band energies (32 atoms, 12 k-points, bands at 6 k-points): 59 s on 32 vCPUs (AMD EPYC).", "r²SCAN+rVV10 single point with independent-particle optics, 2 runs (32 atoms, 24 k-points): 46 s (1 k-point for the optics, 171 empty bands) and 15 min (261 empty bands) on 16 vCPUs (AMD EPYC).", "Together these used 4.8 vCPU-hours."]}}